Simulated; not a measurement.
{"formula": "Sr2Ca2As2O", "space_group": "I4/mmm", "property": "phonon spectrum", "method": {"name": "harmonic phonons by finite displacements in r²SCAN+rVV10", "program": "The DFT code for the forces and phonopy 4.13 for the interpolation, with our own scripts for the force constants and sums", "known_error": "In our tests of r²SCAN on insulators without moments, the highest optical frequency at Γ, without any longitudinal shift, was typically 1.3% from the measured one (91 crystals) and the entropy at 298 K 1.2% (62), with nine in ten within about 6 and 4%, but one soft polar mode was 30% too low."}, "notes": ["The force constants are from frozen waves at 10 distinct wavevectors, on a superlattice that is at least 13 Å across.", "The LO–TO splitting is from Born charges and ε∞ found by perturbation theory with r²SCAN.", "The optical frequencies at Γ are without the shift of the longitudinal modes.", "The sums over the modes are given whether or not the crystal survives to each temperature, and leave out anharmonicity and thermal expansion.", "An instability between the calculated wavevectors could be missed, as could a weak one to a uniform strain.", "The Debye temperature is that of a Debye spectrum with the same mean frequency, and can lie far from the usual one, which rests on the sound waves.", "The dispersion's lines are in the reciprocal axes of the conventional cell, and run from Γ up to the wave that doubles the primitive cell. A point with * is interpolated, which is least sure for the lowest branches, and can make a real mode imaginary. At ζ = 0 the longitudinal modes have their shift for that direction.", "Wavevectors q are in the reciprocal axes of the conventional cell.", "The remaining notes are on the crystal's structure and ground state.", "The gap in r²SCAN+rVV10 is typically 20 to 30% too narrow, by our tests."], "structure": {"cell": {"a": 4.6, "c": 16.058}, "sites": [["Sr", "4e", 0, 0, 0.1702], ["Ca", "4c", 0, 0.5, 0], ["As", "4e", 0, 0, 0.3682], ["O", "2a", 0, 0, 0]], "relaxed_in": "r²SCAN+rVV10", "starting_structure": "a calculated one, made by putting other elements into a structure from the Materials Project or the Crystallography Open Database and relaxing it with the learned potential PET-OMat"}, "values": {"has_imaginary_modes": false, "highest_frequency_cm-1": 456, "optical_frequencies_at_gamma_cm-1": [91, 91, 104, 104, 125, 125, 128, 137, 144, 144, 145, 162, 174, 252, 252, 300, 389, 389], "highest_longitudinal_frequency_at_gamma_cm-1": 431, "frequencies_at_zone_boundary_cm-1": {"q = (0, 0, 1)": [49, 49, 69, 69, 96, 102, 114, 114, 120, 120, 144, 144, 144, 145, 174, 194, 253, 253, 341, 389, 389], "q = (1/2, 1/2, 0)": [70, 77, 88, 98, 108, 109, 117, 126, 132, 132, 136, 138, 148, 175, 177, 209, 237, 267, 364, 439, 440], "q = (1/2, 0, 1/2)": [85, 87, 91, 93, 105, 110, 111, 115, 124, 143, 147, 150, 171, 184, 200, 204, 215, 244, 304, 392, 456]}, "dispersion_cm-1": {"(ζ, 0, 0)": {"ζ = 0": [0, 0, 0, 91, 91, 104, 113, 125, 125, 128, 137, 144, 145, 162, 174, 184, 252, 262, 300, 389, 431], "ζ = 1/4*": [54, 55, 85, 89, 95, 108, 116, 119, 121, 136, 142, 154, 157, 159, 183, 200, 238, 274, 279, 390, 446], "ζ = 1/2": [82, 87, 93, 98, 101, 110, 113, 115, 123, 137, 148, 154, 169, 184, 200, 205, 215, 244, 304, 392, 456], "ζ = 3/4*": [63, 74, 77, 85, 106, 114, 115, 118, 121, 122, 139, 158, 159, 166, 179, 191, 239, 276, 290, 390, 434], "ζ = 1": [49, 49, 69, 69, 96, 102, 114, 114, 120, 120, 144, 144, 144, 145, 174, 194, 253, 253, 341, 389, 389]}, "(ζ, ζ, 0)": {"ζ = 0": [0, 0, 0, 91, 91, 104, 113, 125, 125, 128, 137, 144, 145, 162, 174, 184, 252, 262, 300, 389, 431], "ζ = 1/8*": [37, 41, 65, 89, 94, 105, 119, 123, 123, 134, 142, 145, 152, 157, 177, 194, 247, 272, 285, 394, 436], "ζ = 1/4": [70, 71, 90, 98, 99, 106, 119, 121, 124, 138, 141, 144, 150, 164, 183, 228, 232, 256, 300, 411, 443], "ζ = 3/8*": [76, 85, 94, 98, 100, 108, 120, 123, 129, 132, 137, 138, 149, 174, 181, 215, 239, 258, 341, 431, 443], "ζ = 1/2": [70, 77, 88, 98, 108, 109, 117, 126, 132, 132, 136, 138, 148, 175, 177, 209, 237, 267, 364, 439, 440]}, "(0, 0, ζ)": {"ζ = 0": [0, 0, 0, 91, 91, 104, 104, 125, 125, 137, 144, 144, 145, 162, 167, 192, 252, 252, 343, 389, 389], "ζ = 1/4*": [15, 15, 27, 88, 88, 106, 106, 124, 124, 135, 144, 144, 145, 156, 171, 192, 252, 252, 343, 389, 389], "ζ = 1/2": [30, 30, 53, 82, 82, 109, 109, 123, 123, 129, 144, 144, 145, 149, 173, 193, 252, 252, 342, 389, 389], "ζ = 3/4*": [43, 43, 74, 74, 77, 112, 112, 117, 121, 121, 144, 144, 145, 145, 174, 194, 253, 253, 342, 389, 389], "ζ = 1": [49, 49, 69, 69, 96, 102, 114, 114, 120, 120, 144, 144, 144, 145, 174, 194, 253, 253, 341, 389, 389]}}, "density_of_states": {"bin_width_cm-1": 25, "percent_of_modes": [0, 1, 4, 14, 21, 16, 10, 6, 4, 6, 3, 2, 2, 1, 0, 2, 2, 4, 1]}, "mean_frequency_cm-1": 176, "mean_frequency_by_element_cm-1": {"Sr": 108, "Ca": 205, "As": 130, "O": 343}, "debye_temperature_of_the_mean_frequency_K": 337, "widest_gap_cm-1": 25, "branch_groups": [{"branches": 19, "range_cm-1": [0, 364], "kinetic_energy_percent": {"As": 32, "Sr": 32, "Ca": 30}}, {"branches": 2, "range_cm-1": [389, 456], "kinetic_energy_percent": {"O": 87, "Ca": 12}}], "zero_point_energy_meV_per_atom": 32.6, "vibrational_free_energy_meV_per_atom": {"50 K": 32, "100 K": 28, "200 K": 9, "298 K": -21, "600 K": -155, "1000 K": -391}, "vibrational_entropy_J_per_K_mol_atoms": {"50 K": 3.4, "100 K": 11.5, "200 K": 24.6, "298 K": 33.5, "600 K": 50.3, "1000 K": 62.9}, "isochoric_heat_capacity_J_per_K_mol_atoms": {"50 K": 7.6, "100 K": 15.8, "200 K": 21.4, "298 K": 23.2, "600 K": 24.5, "1000 K": 24.8}, "isochoric_specific_heat_at_298_K_J_per_g_K": 0.385, "mean_on_site_force_constant_N_per_m": {"Sr": 68, "Ca": 114, "As": 79, "O": 121}, "rms_displacement_along_one_axis_at_298_K_Å": {"Sr": 0.098, "Ca": 0.091, "As": 0.087, "O": 0.091}, "rms_displacement_along_one_axis_at_0_K_Å": {"Sr": 0.044, "Ca": 0.05, "As": 0.043, "O": 0.06}, "rms_displacement_by_axis_at_298_K_Å": {"Sr": {"c": 0.089, "perpendicular to c": 0.103}, "Ca": {"c": 0.103, "perpendicular to c": 0.084}, "As": {"c": 0.084, "perpendicular to c": 0.089}, "O": {"c": 0.116, "perpendicular to c": 0.075}}}, "ground_state": {"method": "r²SCAN+rVV10", "program": "dft", "energy_above_hull_meV_per_atom": 0, "magnetic_order": "none"}, "notes_on_the_results": {"notes": ["The zone's boundary is listed only where a wave doubles the cell. The softest mode there has 43% of its kinetic energy on As, 27% on Sr and 26% on Ca, and moves the atoms mostly perpendicular to c."]}, "run_times": {"this_property": ["r²SCAN+rVV10 single point (7 atoms, 256 k-points): 7 s on 4 vCPUs (AMD EPYC).", "r²SCAN+rVV10 single point, 48 runs: from 11 s (7 atoms, 256 k-points) to 98 s (28 atoms, 64 k-points) on 16 vCPUs, summing to 31 min.", "r²SCAN DFPT permittivity and Born charges with their ground state (7 atoms, 147 k-points, 1,176-point k-mesh for the density and further k-points of its own for the field's response): 40 s on 16 vCPUs (AMD EPYC).", "phonopy, phonon spectrum and thermal properties from given force constants (7 atoms): 3 s on 4 vCPUs (Intel Xeon).", "phonopy, phonon density of states from given force constants (7 atoms): 2 s on 4 vCPUs (Intel Xeon).", "phonopy, phonon dispersion from given force constants (7 atoms): 1 s on 4 vCPUs (Intel Xeon).", "Together these used 8.6 vCPU-hours."]}}